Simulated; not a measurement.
{"series": "Guests on N's site in Si2ON2 (Cmc2_1)", "what_changes": "the guest", "about": "These values are gathered from the members' own records, and the series may have further members that aren't given here. A pair of members is compared in the methods that have both. The methods disagree on it if two put it in opposite orders, each by more than any stated margin, and it's otherwise too close to tell if one is within that margin. Signs are counted likewise. A percentage is null where the mean size is within the margin. Agreement between methods doesn't show that they're right.", "quantities": [{"quantity": "the donor level, at which it stops being positive, in eV below the conduction-band bottom", "methods_and_checks": ["Each member is one guest atom in a supercell at one k-point, corrected for the cell's size, and usually by a larger cell in r²SCAN, which in narrow gaps has four. With VASP its structures were searched for in PBEsol and relaxed in r²SCAN, with rVV10 where that is named. The hybrids HSE06 and DD-RSH-CAM, in our DFT code, start mainly from those and from each other's, and r²SCAN's levels are set against HSE06's band edges, so the three aren't independent. Spin–orbit coupling is left out. Where an element has several sites, members may be on different ones. A value that isn't settled is left out, and the members' own records have further doubts. On 104 measured levels r²SCAN was 14% of the gap off on average, which passed our mark. It missed on 3d metals on a site and in Ge. On 105 measured levels HSE06 was 13% of the gap off on average, which passed our mark. It missed on 3d metals on a site, on interstitials and in Ge. On 98 measured levels DD-RSH-CAM was 16% of the gap off on average, which passed our mark. It missed on 3d metals on a site, on interstitials, in Ge, on single acceptors, on interstitial hydrogen and on 3d metals. The tests of the method as it's run here weren't blind: the calculation, and our rules for which values count, were refined after results on those cases had been seen, though nothing was fitted to them. In earlier blind tests against measurement, all three passed our mark on hydrogen and missed it on single donors, and r²SCAN passed it on 3d metals and missed it on single acceptors. A level in the gap is never negative, so the tally of signs says nothing here."], "members": [{"member": "H", "note": "It is (+2/0) in each method.", "r²SCAN": 4.61, "HSE06": 4.61, "DD-RSH-CAM": 5.07}, {"member": "B", "note": "It is (+2/0) in HSE06 and DD-RSH-CAM.", "r²SCAN": 5.95, "HSE06": 5.91, "DD-RSH-CAM": 6.54}, {"member": "C", "r²SCAN": 6.27, "HSE06": 6.46, "DD-RSH-CAM": 7.13}, {"member": "F", "note": "It is (+2/0) in each method.", "r²SCAN": 4.12, "HSE06": 4.11, "DD-RSH-CAM": 4.55}, {"member": "P", "r²SCAN": 5.69, "HSE06": 5.8, "DD-RSH-CAM": 6.32}, {"member": "S", "note": "It is (+1/−1) in each method.", "r²SCAN": 1.96, "HSE06": 1.99, "DD-RSH-CAM": 2.44}, {"member": "Cl", "note": "It is (+2/0) in each method.", "r²SCAN": 3.82, "HSE06": 3.83, "DD-RSH-CAM": 4.34}, {"member": "As", "r²SCAN": 5.6, "HSE06": 5.69, "DD-RSH-CAM": 6.22}, {"member": "Se", "note": "It is (+1/−1) in each method.", "r²SCAN": 2.27, "HSE06": 2.37, "DD-RSH-CAM": 2.82}], "agreement": {"margin": 0.05, "all methods": {"on_each_member's_sign": {"agree": 9, "disagree": 0}, "on_each_pair's_order": {"agree": 36, "disagree": 0}}, "HSE06 against r²SCAN": {"on_each_member's_sign": {"agree": 9, "disagree": 0}, "on_each_pair's_order": {"agree": 36, "disagree": 0}, "mean_difference": 0.0533, "mean_absolute_difference_as_percent_of_the_mean_size": 1.4, "mean_absolute_difference_in_changes_between_members_as_percent_of_their_mean_size": 4.7}, "DD-RSH-CAM against r²SCAN": {"on_each_member's_sign": {"agree": 9, "disagree": 0}, "on_each_pair's_order": {"agree": 36, "disagree": 0}, "mean_difference": 0.571, "mean_absolute_difference_as_percent_of_the_mean_size": 12.8, "mean_absolute_difference_in_changes_between_members_as_percent_of_their_mean_size": 7.7}}}, {"quantity": "the acceptor level, at which it turns negative, in eV above the valence-band top", "methods_and_checks": ["Each member is one guest atom in a supercell at one k-point, corrected for the cell's size, and usually by a larger cell in r²SCAN, which in narrow gaps has four. With VASP its structures were searched for in PBEsol and relaxed in r²SCAN, with rVV10 where that is named. The hybrids HSE06 and DD-RSH-CAM, in our DFT code, start mainly from those and from each other's, and r²SCAN's levels are set against HSE06's band edges, so the three aren't independent. Spin–orbit coupling is left out. Where an element has several sites, members may be on different ones. A value that isn't settled is left out, and the members' own records have further doubts. On 104 measured levels r²SCAN was 14% of the gap off on average, which passed our mark. It missed on 3d metals on a site and in Ge. On 105 measured levels HSE06 was 13% of the gap off on average, which passed our mark. It missed on 3d metals on a site, on interstitials and in Ge. On 98 measured levels DD-RSH-CAM was 16% of the gap off on average, which passed our mark. It missed on 3d metals on a site, on interstitials, in Ge, on single acceptors, on interstitial hydrogen and on 3d metals. The tests of the method as it's run here weren't blind: the calculation, and our rules for which values count, were refined after results on those cases had been seen, though nothing was fitted to them. In earlier blind tests against measurement, all three passed our mark on hydrogen and missed it on single donors, and r²SCAN passed it on 3d metals and missed it on single acceptors. A level in the gap is never negative, so the tally of signs says nothing here."], "members": [{"member": "H", "note": "It is (0/−2) in each method.", "r²SCAN": 5.01, "HSE06": 4.93, "DD-RSH-CAM": 6.07}, {"member": "B", "r²SCAN": 3.16, "HSE06": 3.16, "DD-RSH-CAM": 4.26}, {"member": "C", "r²SCAN": 2.8, "HSE06": 2.66, "DD-RSH-CAM": 3.81}, {"member": "F", "note": "It is (0/−2) in each method.", "r²SCAN": 4.79, "HSE06": 4.75, "DD-RSH-CAM": 5.92}, {"member": "P", "note": "It is (0/−2) in each method.", "r²SCAN": 5.8, "HSE06": 5.71, "DD-RSH-CAM": 6.86}, {"member": "S", "note": "It is (+1/−1) in each method.", "r²SCAN": 4.66, "HSE06": 4.6, "DD-RSH-CAM": 5.69}, {"member": "Cl", "r²SCAN": 4.1, "HSE06": 4.16, "DD-RSH-CAM": 5.37}, {"member": "As", "note": "It is (0/−2) in each method.", "r²SCAN": 5.59, "HSE06": 5.52, "DD-RSH-CAM": 6.64}, {"member": "Se", "note": "It is (+1/−1) in each method.", "r²SCAN": 4.34, "HSE06": 4.23, "DD-RSH-CAM": 5.31}], "agreement": {"margin": 0.05, "all methods": {"on_each_member's_sign": {"agree": 9, "disagree": 0}, "on_each_pair's_order": {"agree": 35, "disagree": 1}}, "HSE06 against r²SCAN": {"on_each_member's_sign": {"agree": 9, "disagree": 0}, "on_each_pair's_order": {"agree": 36, "disagree": 0}, "mean_difference": -0.0589, "mean_absolute_difference_as_percent_of_the_mean_size": 1.6, "mean_absolute_difference_in_changes_between_members_as_percent_of_their_mean_size": 5.8}, "DD-RSH-CAM against r²SCAN": {"on_each_member's_sign": {"agree": 9, "disagree": 0}, "on_each_pair's_order": {"agree": 35, "disagree": 1}, "mean_difference": 1.08, "mean_absolute_difference_as_percent_of_the_mean_size": 24.0, "mean_absolute_difference_in_changes_between_members_as_percent_of_their_mean_size": 7.9}}}, {"quantity": "formation energy from the elements at 0 K, with the Fermi level in mid-gap, in eV", "methods_and_checks": ["The guest comes from its element at 0 K, and any atom that it replaces returns to its own, so no compound limits their chemical potentials. The Fermi level is in the middle of HSE06's gap, and each method has its own lowest charge there. The elements have r²SCAN's structures and magnetic orders in each method, but for weak moments and moves worth under 0.05 eV, and any change that r²SCAN found in a larger supercell is added in each. Unless it's noted otherwise, the r²SCAN and rev-vdW-DF2 values are VASP's, shifted by our DFT code's difference from it on single points in r²SCAN. The HSE06 value comes from the same code and supercells as its levels, with no dispersion forces. The rev-vdW-DF2 value comes from single points in VASP on r²SCAN's structures and spins, at each charge within 0.5 eV of the lowest in r²SCAN. HSE06's and rev-vdW-DF2's formation energies haven't been checked against measurements."], "members": [{"member": "H", "r²SCAN": 5.18, "HSE06": 5.04, "rev-vdW-DF2": 4.66}, {"member": "B", "r²SCAN": 5.38, "HSE06": 5.29, "rev-vdW-DF2": 5.07}, {"member": "C", "r²SCAN": 3.28, "HSE06": 3.18, "rev-vdW-DF2": 3.08}, {"member": "F", "r²SCAN": 1.47, "HSE06": 1.48, "rev-vdW-DF2": 1.08}, {"member": "P", "r²SCAN": 4.2, "HSE06": 4.09, "rev-vdW-DF2": 3.88}, {"member": "S", "r²SCAN": 3.78, "HSE06": 3.74, "rev-vdW-DF2": 3.58}, {"member": "Cl", "r²SCAN": 5.49, "HSE06": 5.5, "rev-vdW-DF2": 4.93}, {"member": "As", "r²SCAN": 5.11, "HSE06": 5.02, "rev-vdW-DF2": 4.75}, {"member": "Se", "r²SCAN": 4.98, "HSE06": 4.93, "rev-vdW-DF2": 4.79}], "agreement": {"margin": 0.1, "all methods": {"on_each_member's_sign": {"agree": 9, "disagree": 0}, "on_each_pair's_order": {"agree": 32, "disagree": 2, "too_close_to_tell": 2}}, "HSE06 against r²SCAN": {"on_each_member's_sign": {"agree": 9, "disagree": 0}, "on_each_pair's_order": {"agree": 34, "disagree": 0, "too_close_to_tell": 2}, "mean_difference": -0.0667, "mean_absolute_difference_as_percent_of_the_mean_size": 1.6, "mean_absolute_difference_in_changes_between_members_as_percent_of_their_mean_size": 4.3}, "rev-vdW-DF2 against r²SCAN": {"on_each_member's_sign": {"agree": 9, "disagree": 0}, "on_each_pair's_order": {"agree": 32, "disagree": 2, "too_close_to_tell": 2}, "mean_difference": -0.339, "mean_absolute_difference_as_percent_of_the_mean_size": 7.8, "mean_absolute_difference_in_changes_between_members_as_percent_of_their_mean_size": 11.0}}}, {"quantity": "its charge with the Fermi level in mid-gap", "methods_and_checks": ["Each member is one guest atom in a supercell at one k-point, corrected for the cell's size, and usually by a larger cell in r²SCAN, which in narrow gaps has four. With VASP its structures were searched for in PBEsol and relaxed in r²SCAN, with rVV10 where that is named. The hybrids HSE06 and DD-RSH-CAM, in our DFT code, start mainly from those and from each other's, and r²SCAN's levels are set against HSE06's band edges, so the three aren't independent. Spin–orbit coupling is left out. Where an element has several sites, members may be on different ones. A value that isn't settled is left out, and the members' own records have further doubts. On 104 measured levels r²SCAN was 14% of the gap off on average, which passed our mark. It missed on 3d metals on a site and in Ge. On 105 measured levels HSE06 was 13% of the gap off on average, which passed our mark. It missed on 3d metals on a site, on interstitials and in Ge. On 98 measured levels DD-RSH-CAM was 16% of the gap off on average, which passed our mark. It missed on 3d metals on a site, on interstitials, in Ge, on single acceptors, on interstitial hydrogen and on 3d metals. The tests of the method as it's run here weren't blind: the calculation, and our rules for which values count, were refined after results on those cases had been seen, though nothing was fitted to them. In earlier blind tests against measurement, all three passed our mark on hydrogen and missed it on single donors, and r²SCAN passed it on 3d metals and missed it on single acceptors. In the tallies, a charge of 0 or two equal charges count as too close to tell."], "members": [{"member": "H", "r²SCAN": 0.0, "HSE06": 0.0, "DD-RSH-CAM": 0.0}, {"member": "B", "r²SCAN": -1.0, "HSE06": -1.0, "DD-RSH-CAM": 0.0}, {"member": "C", "r²SCAN": -1.0, "HSE06": -1.0, "DD-RSH-CAM": -1.0}, {"member": "F", "r²SCAN": 0.0, "HSE06": 0.0, "DD-RSH-CAM": 0.0}, {"member": "P", "r²SCAN": 0.0, "HSE06": 0.0, "DD-RSH-CAM": 0.0}, {"member": "S", "r²SCAN": 1.0, "HSE06": 1.0, "DD-RSH-CAM": 1.0}, {"member": "Cl", "r²SCAN": 0.0, "HSE06": 0.0, "DD-RSH-CAM": 0.0}, {"member": "As", "r²SCAN": 0.0, "HSE06": 0.0, "DD-RSH-CAM": 0.0}, {"member": "Se", "r²SCAN": 1.0, "HSE06": 1.0, "DD-RSH-CAM": 1.0}], "agreement": {"all methods": {"on_each_member's_sign": {"agree": 3, "disagree": 0, "too_close_to_tell": 6}, "on_each_pair's_order": {"agree": 19, "disagree": 0, "too_close_to_tell": 17}}, "HSE06 against r²SCAN": {"on_each_member's_sign": {"agree": 4, "disagree": 0, "too_close_to_tell": 5}, "on_each_pair's_order": {"agree": 24, "disagree": 0, "too_close_to_tell": 12}, "mean_difference": 0.0, "mean_absolute_difference_as_percent_of_the_mean_size": 0.0, "mean_absolute_difference_in_changes_between_members_as_percent_of_their_mean_size": 0.0}, "DD-RSH-CAM against r²SCAN": {"on_each_member's_sign": {"agree": 3, "disagree": 0, "too_close_to_tell": 6}, "on_each_pair's_order": {"agree": 19, "disagree": 0, "too_close_to_tell": 17}, "mean_difference": 0.111, "mean_absolute_difference_as_percent_of_the_mean_size": 25.0, "mean_absolute_difference_in_changes_between_members_as_percent_of_their_mean_size": 28.6}}}, {"quantity": "the distance from the guest to its nearest atom at that charge, in Å", "methods_and_checks": ["It is VASP's, in the first supercell, after a search in PBEsol, and wasn't checked against measurement. Each functional relaxes from the last one's structure, and stops once it's predicted to gain under 8 meV more (16 in r²SCAN, after its first step), so distances may be a few hundredths of an Å off its own minimum, or still the last one's."], "members": [{"member": "H", "r²SCAN": 1.45}, {"member": "B", "r²SCAN": 1.84}, {"member": "C", "r²SCAN": 1.73}, {"member": "F", "r²SCAN": 1.62}, {"member": "P", "r²SCAN": 2.1}, {"member": "S", "r²SCAN": 2.11}, {"member": "Cl", "r²SCAN": 2.08}, {"member": "As", "r²SCAN": 2.19}, {"member": "Se", "r²SCAN": 2.2}]}]}